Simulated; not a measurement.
{"formula": "ZnVMoO4", "space_group": "C2/c", "property": "infrared spectrum", "method": {"name": "r²SCAN+U (U = 1 eV on V and 2.7 eV on Mo), from the harmonic vibrations at Γ and the Born charges, with those charges from Berry phases, and with the electronic permittivity in HSE06", "program": "dft", "known_error": "In our tests of r²SCAN on 200 measured infrared and Raman lines of 41 crystals, half of the frequencies were within 1.6% and nine in ten within 7%, soft ones worst, but no intensity was compared with a measurement; none of those tests was on a magnet."}, "notes": ["In our tests HSE06's electronic permittivity was 5% below the measured one in MnO, and 7 to 25% below PBEsol+U's in four oxides.", "By symmetry, the optical modes are 7Ag + 8Bg, seen in Raman spectra alone; and 12Au + 12Bu, seen in infrared spectra alone.", "Only a few kinds of bond are examined in naming a mode's motion, so it may also stretch others.", "The lines are at their harmonic, transverse frequencies. Stability away from Γ wasn't calculated. Intensities are areas, averaged over directions and for a mole of the formula as it's written. A relative one has the largest as 100, and is null where symmetry forbids the line. Brackets give the direction of the field that is absorbed. Only the main shares of the kinetic energy are given.", "The remaining notes are on the crystal's structure and ground state.", "The gap in r²SCAN+U may be too narrow, but a U on Mo or W can also open a gap in a crystal that is really a metal.", "r²SCAN+U can choose the wrong magnetic order, or give one to a crystal that really has none.", "With a U, an order of the d orbitals can distort a crystal far more than it really does."], "caution": "Some of these results are doubtful; see the notes after them.", "values": {"infrared_active_lines": 24, "strongest_line_cm-1": 461, "its_intensity_km_per_mol": 859, "total_intensity_km_per_mol": 4819, "highest_polar_longitudinal_frequency_cm-1": 677, "lines": [{"frequency_cm-1": 128, "symmetry": "Au (∥ b)", "relative_intensity": 2, "raman_active": false, "kinetic_energy": "Mo 50%, Zn 27%, O 15%"}, {"frequency_cm-1": 135, "symmetry": "Bu (⊥ b)", "relative_intensity": 7, "raman_active": false, "kinetic_energy": "Zn 43%, Mo 40%"}, {"frequency_cm-1": 149, "symmetry": "Bu (⊥ b)", "relative_intensity": 0, "raman_active": false, "kinetic_energy": "Mo 66%, V 20%"}, {"frequency_cm-1": 157, "symmetry": "Bu (⊥ b)", "relative_intensity": 3, "raman_active": false, "kinetic_energy": "Zn 47%, V 38%"}, {"frequency_cm-1": 169, "symmetry": "Au (∥ b)", "relative_intensity": 0, "raman_active": false, "kinetic_energy": "Mo 68%, V 16%, O 16%"}, {"frequency_cm-1": 173, "symmetry": "Bg", "relative_intensity": null, "raman_active": true, "kinetic_energy": "Zn 95%"}, {"frequency_cm-1": 177, "symmetry": "Bu (⊥ b)", "relative_intensity": 0, "raman_active": false, "kinetic_energy": "V 49%, Mo 32%, O 19%"}, {"frequency_cm-1": 180, "symmetry": "Bg", "relative_intensity": null, "raman_active": true, "kinetic_energy": "Zn 96%"}, {"frequency_cm-1": 183, "symmetry": "Ag", "relative_intensity": null, "raman_active": true, "kinetic_energy": "Zn 96%"}, {"frequency_cm-1": 204, "symmetry": "Au (∥ b)", "relative_intensity": 3, "raman_active": false, "kinetic_energy": "Mo 57%, Zn 21%, V 18%"}, {"frequency_cm-1": 237, "symmetry": "Au (∥ b)", "relative_intensity": 6, "raman_active": false, "kinetic_energy": "V 73%, Mo 21%"}, {"frequency_cm-1": 284, "symmetry": "Au (∥ b)", "relative_intensity": 0, "raman_active": false, "kinetic_energy": "V 53%, Zn 22%, Mo 17%"}, {"frequency_cm-1": 287, "symmetry": "Bu (⊥ b)", "relative_intensity": 8, "raman_active": false, "kinetic_energy": "V 39%, Zn 32%, Mo 18%"}, {"frequency_cm-1": 292, "symmetry": "Bu (⊥ b)", "relative_intensity": 8, "raman_active": false, "kinetic_energy": "V 47%, Zn 28%"}, {"frequency_cm-1": 339, "symmetry": "Au (∥ b)", "relative_intensity": 13, "raman_active": false, "kinetic_energy": "V 78%"}, {"frequency_cm-1": 377, "symmetry": "Ag", "relative_intensity": null, "raman_active": true, "kinetic_energy": "O 100%", "motion": "stretches V–O"}, {"frequency_cm-1": 382, "symmetry": "Bg", "relative_intensity": null, "raman_active": true, "kinetic_energy": "O 99%", "motion": "stretches V–O"}, {"frequency_cm-1": 403, "symmetry": "Bu (⊥ b)", "relative_intensity": 25, "raman_active": false, "kinetic_energy": "O 78%", "motion": "stretches V–O"}, {"frequency_cm-1": 407, "symmetry": "Au (∥ b)", "relative_intensity": 8, "raman_active": false, "kinetic_energy": "O 85%", "motion": "stretches V–O"}, {"frequency_cm-1": 412, "symmetry": "Bg", "relative_intensity": null, "raman_active": true, "kinetic_energy": "O 99%"}, {"frequency_cm-1": 413, "symmetry": "Ag", "relative_intensity": null, "raman_active": true, "kinetic_energy": "O 100%", "motion": "stretches V–O"}, {"frequency_cm-1": 424, "symmetry": "Bu (⊥ b)", "relative_intensity": 99, "raman_active": false, "kinetic_energy": "O 75%, V 19%", "motion": "stretches V–O"}, {"frequency_cm-1": 427, "symmetry": "Au (∥ b)", "relative_intensity": 58, "raman_active": false, "kinetic_energy": "O 84%"}, {"frequency_cm-1": 442, "symmetry": "Bu (⊥ b)", "relative_intensity": 35, "raman_active": false, "kinetic_energy": "O 83%"}, {"frequency_cm-1": 445, "symmetry": "Au (∥ b)", "relative_intensity": 23, "raman_active": false, "kinetic_energy": "O 92%", "motion": "stretches V–O"}, {"frequency_cm-1": 448, "symmetry": "Au (∥ b)", "relative_intensity": 52, "raman_active": false, "kinetic_energy": "O 86%"}, {"frequency_cm-1": 451, "symmetry": "Ag", "relative_intensity": null, "raman_active": true, "kinetic_energy": "O 100%"}, {"frequency_cm-1": 461, "symmetry": "Bu (⊥ b)", "relative_intensity": 100, "raman_active": false, "kinetic_energy": "O 74%, V 15%", "motion": "stretches V–O"}, {"frequency_cm-1": 470, "symmetry": "Bg", "relative_intensity": null, "raman_active": true, "kinetic_energy": "O 97%"}, {"frequency_cm-1": 498, "symmetry": "Ag", "relative_intensity": null, "raman_active": true, "kinetic_energy": "O 97%"}, {"frequency_cm-1": 501, "symmetry": "Bg", "relative_intensity": null, "raman_active": true, "kinetic_energy": "O 98%"}, {"frequency_cm-1": 561, "symmetry": "Bg", "relative_intensity": null, "raman_active": true, "kinetic_energy": "O 99%", "motion": "stretches Zn–O and V–O"}, {"frequency_cm-1": 562, "symmetry": "Bu (⊥ b)", "relative_intensity": 38, "raman_active": false, "kinetic_energy": "O 80%", "motion": "stretches Zn–O and V–O"}, {"frequency_cm-1": 565, "symmetry": "Ag", "relative_intensity": null, "raman_active": true, "kinetic_energy": "O 99%"}, {"frequency_cm-1": 572, "symmetry": "Au (∥ b)", "relative_intensity": 39, "raman_active": false, "kinetic_energy": "O 82%", "motion": "stretches Zn–O and V–O"}, {"frequency_cm-1": 582, "symmetry": "Bg", "relative_intensity": null, "raman_active": true, "kinetic_energy": "O 99%"}, {"frequency_cm-1": 590, "symmetry": "Bu (⊥ b)", "relative_intensity": 33, "raman_active": false, "kinetic_energy": "O 83%", "motion": "stretches Zn–O"}, {"frequency_cm-1": 617, "symmetry": "Au (∥ b)", "relative_intensity": 2, "raman_active": false, "kinetic_energy": "O 89%", "motion": "stretches Zn–O and V–O"}, {"frequency_cm-1": 651, "symmetry": "Ag", "relative_intensity": null, "raman_active": true, "kinetic_energy": "O 100%", "motion": "stretches Zn–O"}]}, "structure": {"cell": {"a": 8.543, "b": 8.617, "c": 6.031, "beta": 134.48}, "sites": [["Zn", "4e", 0, 0.3756, 0.25], ["V", "4c", 0.25, 0.25, 0], ["Mo", "4a", 0, 0, 0], ["O", "8f", 0.0071, 0.2463, 0.9855], ["O", "8f", 0.2447, 0.0164, 0.9933]], "relaxed_in": "r²SCAN+U (U = 1 eV on V and 2.7 eV on Mo)", "starting_structure": "a calculated one from the Alexandria database"}, "ground_state": {"method": "r²SCAN+U", "program": "dft", "energy_above_hull_meV_per_atom": 7, "magnetic_order": "antiferromagnetic"}, "notes_on_the_results": {"notes": ["The second strongest line, at 424 cm⁻¹, is 99% as strong as the strongest, so a small error could make them change places.", "The Born charges, as means over directions and each element's atoms, are 2.35 for Zn, 3.57 for V, 2.80 for Mo and −2.18 for O. A line's dipole needn't follow from the mean Born charges, since their principal values run from 2.51 to 5.21 for V and from 2.25 to 3.76 for Mo.", "The remaining notes are on the crystal's structure and ground state.", "The crystal's structure is within 0.1 Å of space group Imma.", "The crystal's relaxation began in space group Imma with 14 atoms in the primitive cell, and didn't keep that symmetry.", "A U works against bonds between atoms of Mo or W, and favours moments in their place. In this crystal, atoms of Mo or W have moments, and their polyhedra share edges or faces. Not all such neighbours really bond. But if these do, their moments, their couplings and the gap may be false, and a form with shorter bonds may be more stable. An oxide may also seem much more stable than it is: of 36 with such moments, the U lowered the energy above the hull in 28, and by over 100 meV per atom in 11."]}, "run_times": {"this_property": ["r²SCAN+U finite-difference Γ-point phonons with their ground state (14 atoms, 5×5×5 k-mesh, spin-polarised): 8.7 min on 16 vCPUs (AMD EPYC).", "r²SCAN+U single point with Berry-phase polarisation, 22 runs (14 atoms, 6×6×6 k-mesh, spin-polarised): 20 to 48 s each on 16 vCPUs (AMD EPYC), summing to 12 min.", "HSE06 single point (14 atoms, 48 k-points, spin-polarised): 3.2 min on 16 vCPUs (AMD EPYC).", "HSE06 DFPT permittivity and Born charges with their ground state (14 atoms, 48 k-points, further k-points of its own for the field's response, spin-polarised): 21 min on 32 vCPUs (Intel Xeon).", "Together these used 17 vCPU-hours."]}}